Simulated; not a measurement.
{"formula": "C24H32Cl4N8O2Pt", "space_group": "P-1", "property": "band gap", "method": {"name": "HSE06, without phonons or spin–orbit coupling, but for the values that name the coupling", "program": "dft", "known_error": ""}, "notes": ["If this gap lies between the filled and the empty d levels of Pt, excitations within that shell can absorb light far below it.", "The change that spin–orbit coupling makes to the gap is from HSE06 made self-consistent with it.", "Coordinates of k are in the reciprocal axes of the conventional cell."], "structure": {"cell": {"a": 9.23, "b": 9.473, "c": 10.091, "alpha": 66.12, "beta": 67.99, "gamma": 82.48}, "sites": [["N", "2i", 0.155, 0.9501, 0.8223], ["N", "2i", 0.3025, 0.9574, 0.548], ["N", "2i", 0.435, 0.1656, 0.0209], ["N", "2i", 0.4471, 0.0569, 0.15], ["H", "2i", -0.0111, 0.5324, 0.3565], ["H", "2i", 0.0535, 0.0769, 0.3508], ["H", "2i", 0.1208, 0.7096, 0.6122], ["H", "2i", 0.1163, 0.548, 0.8981], ["H", "2i", 0.1642, 0.0341, 0.7167], ["H", "2i", 0.1587, 0.6918, 0.0494], ["H", "2i", 0.2119, 0.443, 0.0292], ["H", "2i", 0.2727, 0.5589, 0.2904], ["H", "2i", 0.3201, 0.5249, 0.8275], ["H", "2i", 0.3599, 0.6899, 0.9532], ["H", "2i", 0.3348, 0.2264, 0.0302], ["H", "2i", 0.4132, 0.707, 0.4464], ["H", "2i", 0.447, 0.3442, 0.2561], ["H", "2i", 0.4363, 0.1659, 0.7126], ["H", "2i", 0.4715, 0.1276, 0.9331], ["H", "2i", 0.4444, 0.2188, 0.52], ["Pt", "1a", 0, 0, 0], ["C", "2i", 0.0037, 0.3027, 0.3587], ["C", "2i", 0.0647, 0.4379, 0.3423], ["C", "2i", 0.1012, 0.1823, 0.3381], ["C", "2i", 0.2231, 0.5428, 0.9221], ["C", "2i", 0.2245, 0.4528, 0.3051], ["C", "2i", 0.2356, 0.8312, 0.813], ["C", "2i", 0.2461, 0.6879, 0.9432], ["C", "2i", 0.2617, 0.1965, 0.3013], ["C", "2i", 0.3225, 0.333, 0.2842], ["C", "2i", 0.3678, 0.0675, 0.2825], ["C", "2i", 0.3848, 0.9426, 0.4187], ["C", "2i", 0.4862, 0.8089, 0.4063], ["O", "2i", 0.3218, 0.8255, 0.6747], ["Cl", "2i", 0.1365, 0.234, 0.8909], ["Cl", "2i", 0.1434, 0.8941, 0.1646]], "relaxed_in": "r²SCAN+rVV10", "starting_structure": "a measured one from the Crystallography Open Database"}, "values": {"band_gap_eV": 2.86, "gap_type": "direct", "valence_top_at": "zone-boundary point k = (0.5, 0.5, 0.5)", "conduction_bottom_at": "zone-boundary point k = (0.5, 0.5, 0.5)", "least_direct_gap_eV": 2.86, "band_gap_with_spin_orbit_eV": 2.91, "least_direct_gap_with_spin_orbit_eV": 2.91}, "ground_state": {"method": "r²SCAN+rVV10", "program": "dft", "energy_above_hull_meV_per_atom": 295, "band_gap_eV": 1.97, "band_gap_with_spin_orbit_eV": 2.01, "magnetic_order": "none"}, "notes_on_the_results": {"notes": ["The conduction bands are as low at the zone-boundary point k = (0.5, −0.5, 0), to within 0.01 eV."]}, "run_times": {"this_property": ["HSE06 single point with band energies, 2 runs (71 atoms): 24 s (8 k-points, bands at 1 k-point) and 85 s (12 k-points, bands at 5 k-points) on 32 vCPUs.", "HSE06+SOC single point with band energies (71 atoms, 8 k-points, bands at 1 k-point): 99 s on 32 vCPUs (AMD EPYC).", "Together these used 1.8 vCPU-hours."]}}